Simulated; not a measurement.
{"formula": "ZnMnN", "space_group": "Cm", "property": "altermagnetism and spin splitting", "method": {"name": "r²SCAN", "program": "dft", "known_error": "Its classing of a given order agreed with a second analysis for all 137 antiferromagnets in our tests, so it is as sure as the calculated order and structure."}, "notes": ["These values belong to the calculated collinear order, which may well not be the real one, and another order would have others.", "The remaining notes are on the crystal's structure and ground state.", "r²SCAN can give a metal moments that are too large, or that the real one lacks, and can choose the wrong order."], "values": {"is_altermagnet": false, "largest_spin_moment_within_a_sphere_μB": 2.48}, "structure": {"cell": {"a": 4.97, "b": 2.889, "c": 5.18, "beta": 107.55}, "sites": [["Zn", "2a", 0, 0, 0], ["Mn", "2a", 0.4669, 0, 0.4251], ["N", "2a", 0.8639, 0, 0.6061]], "relaxed_in": "r²SCAN", "starting_structure": "a calculated one from the Alexandria database"}, "ground_state": {"method": "r²SCAN", "program": "dft", "energy_above_hull_meV_per_atom": 132, "magnetic_order": "antiferromagnetic"}, "notes_on_the_results": {"notes": ["In the calculated order, spins are opposed in 2/3 of the Mn–Mn pairs at 2.88 Å. The real crystal's pattern can be another.", "It isn't an altermagnet, since a translation takes one spin's atoms to the other's, which makes the two spins' bands the same at every k-point. None of the orders that were searched is one.", "The remaining notes are on the crystal's structure and ground state.", "The crystal's relaxation began in space group P3m1 with 3 atoms in the primitive cell, and didn't keep that symmetry."]}}